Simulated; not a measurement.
{"formula": "Cs3Nd2TbTe6", "space_group": "C2/m", "property": "relaxed structure and formation energy", "method": {"name": "r²SCAN+rVV10", "program": "our DFT code"}, "notes": ["A learned potential took the relaxation's first steps, and DFT finished it. No distortion of lower symmetry was looked for, except any that an order of spins or orbitals brings, so the crystal may be unstable against one.", "The values with spin–orbit coupling rest on a further run, with no atom moved. All the others leave it out. In our tests on six compounds, our DFT code and VASP differed by 0.01 eV per atom on average in the coupling's effect on the formation energy.", "The hull is built from a list of measured and predicted phases of these elements, in the same method. Most of those were relaxed by a learned potential and then loosely by DFT, which in a few left the potential's cell as it was.", "A label such as Cs1 counts that element's sites, in the structure's order.", "The formation energy is relative to bcc Cs, double hcp Nd, hcp Tb (taken without spin, though weak 5d moments would lower that metal by about 20 meV per atom in r²SCAN with 4f frozen) and trigonal Te.", "Our list of phases has no other structure of this formula, so none was compared.", "Nd and Tb are calculated as trivalent, with their 4f electrons held in the core, so those moments and levels are left out. Their PAW files are pslibrary's, regenerated with an added f projector that was set by agreement with VASP.", "Holding 4f in the core leaves false steps in formation energy from one lanthanide to the next. The energy above the hull mostly cancels these steps. A frozen 4f shell overstates the lanthanides' contraction. In our r²SCAN tests against measured cells, insulators' volumes were typically 2% too large with Pr or Nd and 1 to 2% too small with Dy to Tm, against 0.5% too large with Y, La or Lu.", "The gap in r²SCAN+rVV10 is typically 20 to 30% too narrow, by our tests.", "With spin–orbit coupling a gap in r²SCAN+rVV10 is usually too narrow, so it needn't be nearer the real one than the gap without.", "Its values with spin–orbit coupling are our DFT code's without it, plus the changes that VASP finds in r²SCAN, since our DFT code can't add it with our PAW files that hold 4f electrons in the core."], "values": {"formation_energy_eV_per_atom": -1.679, "energy_above_hull_meV_per_atom": 2, "band_gap_eV": 1.5, "gap_is_direct": false, "least_direct_gap_eV": 2.02, "density_g_per_cm3": 5.52, "volume_Å3_per_atom": 40.39, "magnetic_order_without_4f_moments": "none", "formation_energy_with_spin_orbit_eV_per_atom": -1.666, "band_gap_with_spin_orbit_eV": 1.21, "least_direct_gap_with_spin_orbit_eV": 1.9, "dimensions_of_bonding": 3, "is_polar": false, "nearest_neighbours_Å": {"Tb–Te": 3.12, "Nd–Te": 3.19, "Cs–Te": 3.77}, "neighbours": {"Cs1": "6 Te (4 at 3.77 and 2 at 3.82 Å)", "Cs2": "6 Te (2 at 3.77, 2 at 3.78 and 2 at 3.80 Å)", "Nd": "6 Te at 3.19 Å [NdTe₆ octahedron, angles 85 to 93°]", "Tb": "6 Te at 3.12 Å [TbTe₆ octahedron]", "Te1": "1 Tb at 3.12 Å, 2 Nd at 3.19 Å and 3 Cs (2 at 3.78 and 1 at 3.82 Å)", "Te2": "1 Tb at 3.12 Å, 2 Nd at 3.19 Å and 3 Cs (2 at 3.77 and 1 at 3.80 Å)"}, "lowest_mixture_of_other_formulas": [{"formula": "CsNdTe2", "space_group": "R-3m", "share_of_atoms": 0.667, "formation_energy_eV_per_atom": -1.686, "structure_is_from": "the Materials Project"}, {"formula": "CsTbTe2", "space_group": "P6_3/mmc", "share_of_atoms": 0.333, "formation_energy_eV_per_atom": -1.671, "structure_is_by_analogy": true}], "energy_above_that_mixture_meV_per_atom": 2}, "structure": {"cell": {"a": 7.942, "b": 13.756, "c": 9.26, "beta": 106.61}, "sites": [["Cs", "2a", 0, 0, 0], ["Cs", "4g", 0, 0.3308, 0], ["Nd", "4h", 0, 0.1664, 0.5], ["Tb", "2d", 0, 0.5, 0.5], ["Te", "4i", 0.2389, 0, 0.6962], ["Te", "8j", 0.2283, 0.3367, 0.695]], "relaxed_in": "r²SCAN+rVV10", "before_relaxation": {"source": "a calculated one from the Alexandria database", "space_group": "C2/m", "cell": {"a": 8.042, "b": 13.929, "c": 9.335, "beta": 106.69}, "sites": [["Cs", "2a", 0, 0, 0], ["Cs", "4g", 0, 0.3312, 0], ["Nd", "4h", 0, 0.1664, 0.5], ["Tb", "2d", 0, 0.5, 0.5], ["Te", "4i", 0.2378, 0, 0.694], ["Te", "8j", 0.2278, 0.3365, 0.6931]]}}, "notes_on_the_results": {"notes": ["Through its 6 Te, Nd shares edges with 3 Nd and 3 Tb. Through its 6 Te, Tb shares edges with 6 Nd. That count leaves out Cs.", "No moments survive from a start with parallel spins.", "The band gap is indirect, from Γ to the zone-boundary point k = (0, 1, 0). The least direct gap lies at a point near k = (0.51, 0.32, −0.45). Here k is in the reciprocal axes of the conventional cell.", "In VASP's r²SCAN, the gap with spin–orbit coupling is 1.25 eV, against 1.55 eV without it. Its band edges weren't searched for again with spin–orbit coupling, so its gap with that may be too wide."], "on_the_method": {"known_error": "On compounds with a large volume per atom in our tests, it missed measured formation enthalpies by 0.06 eV per atom and volumes by 1.7% on average. Its competing phases and elements may have used any of our builds. Put on one zero, their energies agreed within 0.13 meV per atom in nine of ten, but about one magnetic run in fifty ended in another state."}}, "run_times": {"relaxation_and_ground_state": ["The learned potential PET-OMat, first guess at the structure, which DFT may not use (12 atoms): 6 s on 4 vCPUs (AMD EPYC).", "Our DFT code, r²SCAN+rVV10 single point (12 atoms, 3×3×3 k-mesh, spin-polarised): 61 s on 4 vCPUs (Intel Xeon).", "Our DFT code, r²SCAN+rVV10 relaxation, 2 runs (12 atoms): 18 s (100 k-points, 2 steps) and 20 s (3×3×3 k-mesh, 6 steps) on 16 vCPUs (Intel Xeon).", "Our DFT code, r²SCAN+rVV10 single point with band energies, 3 runs (12 atoms, 3×3×3 k-mesh): from 13 s (bands at 45 k-points) to 23 s (bands at 56 k-points) on 16 vCPUs (Intel Xeon), summing to 58 s."]}}